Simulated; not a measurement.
{"formula": "Cu2GeO4", "space_group": "I4_1/amd", "property": "thermal expansion", "method": {"name": "the quasi-harmonic approximation to first order (Grüneisen's relation), by finite displacements in r²SCAN", "program": "The DFT code for the forces and stresses, with our own scripts for the phonons and their sums", "known_error": "In our test of r²SCAN on 31 insulators without moments, mostly simple and all bonded in three dimensions, the mean coefficient near 300 K was typically 9% from the measured one, and nine in ten were within 20%, while the seven whose axes were compared, all uniaxial, were typically 1 × 10⁻⁶/K off along an axis and 4 at worst, which a crystal that expands more may exceed."}, "notes": ["The phonons are frozen waves at 3 special wavevectors, in supercells of up to 56 atoms, with the crystal pulled and pushed by up to 0.8%.", "The modes and the stiffness are kept as at 0 K, so above 300 K a real crystal's coefficient usually rises further than these do.", "The full quasi-harmonic approximation, which lets the crystal soften as it swells, tends to overshoot in insulators. Here the full approximation takes each frequency as a straight line in the strain. In our test on seven cubic crystals, a fifth to a third of its rise over the first-order value came from that simplification.", "The listed modes are at the volume of 0 K, and their Grüneisen parameters are for pressure from all sides. A single mode's is less sure than a group's, above all at a low frequency.", "Left out are defects, melting and other changes of phase, and any anharmonicity beyond the modes' shift with strain.", "The spins are held in their order of 0 K at every temperature, so the change of volume as that order is lost, as in Invar, is left out too, as is their heat capacity.", "Heat's excitation of an ion's low-lying d or f levels isn't calculated, so where such levels are unequally filled the axes can be far off.", "A mean coefficient is over the directions, and at one temperature unless a range is named. The bulk moduli are Reuss's bound. Those at 0 and 300 K are the static lattice's at those temperatures' volumes, so they have only the softening that comes from swelling. The modes are grouped by frequency, and their Grüneisen parameters are weighted by heat capacity. Those, the thermal pressures and any compliances are at the volume of 0 K with zero-point motion, and the mean coefficient is the thermal pressure over three times the modulus there.", "Wavevectors q are in the reciprocal axes of the conventional cell.", "The remaining notes are on the crystal's structure and ground state.", "r²SCAN can choose the wrong magnetic order, or give one to a crystal that really has none."], "caution": "Some of these results are doubtful; see the notes after them.", "values": {"mean_linear_expansion_at_300_K_1e-6_per_K": 8.4, "expansion_by_axis_at_300_K_1e-6_per_K": {"a": 1.7, "b": 1.7, "c": 22}, "thermal_pressure_by_axis_at_300_K_MPa_per_K": {"a": 2.4, "b": 2.4, "c": 1.7}, "compliances_at_0_K_per_TPa": {"S11 + S12": 3.22, "S13": -3.49, "S33": 22.2}, "mean_linear_expansion_by_temperature_1e-6_per_K": {"100 K": 5.0, "200 K": 7.4, "300 K": 8.4, "400 K": 8.8, "500 K": 9.0, "700 K": 9.2, "1000 K": null, "1300 K": null}, "mean_linear_expansion_from_300_to_1000_K_1e-6_per_K": null, "fully_quasi_harmonic_expansion_at_300_K_1e-6_per_K": 9.2, "mean_gruneisen_parameter_at_300_K": 0.59, "mean_frequency_by_third_of_the_modes_cm-1": {"lowest": 146, "middle": 318, "highest": 633}, "gruneisen_parameter_by_third_of_the_modes": {"lowest": 0.8, "middle": 0.6, "highest": 0.1}, "part_of_mean_expansion_by_third_of_the_modes_1e-6_per_K": {"lowest": 5.0, "middle": 3.0, "highest": 0.3}, "thermal_pressure_at_300_K_MPa_per_K": 1.7, "zero_point_swelling_percent_of_volume": 0.46, "volume_at_300_K_Å3_per_atom": 10.92, "density_at_300_K_g_per_cm3": 5.73, "static_bulk_modulus_GPa": 70, "bulk_modulus_at_0_K_GPa": 68, "bulk_modulus_at_300_K_GPa": 63, "heat_capacity_at_constant_pressure_at_300_K_J_per_K_mol_atoms": 19.0, "specific_heat_at_300_K_J_per_g_K": 0.504, "calculated_wavevectors": [{"at": "q = (1/4, 1/4, 1/2)", "percent_of_zone": 50.0, "modes_as_cm-1_and_gruneisen_parameter": [[65, 2.6], [96, 2.4], [102, 0.8], [114, 0.7], [118, 0.8], [140, 0.6], [141, 0.7], [154, 0.0], [157, 0.6], [162, 0.5], [178, 0.48], [179, 0.64], [211, -0.04], [226, 1.47], [232, 1.05], [232, 0.66], [245, 0.2], [260, 0.46], [283, 1.1], [295, 0.57], [315, 0.43], [325, 0.44], [327, 0.5], [351, 1.16], [374, 0.66], [396, 0.59], [403, 0.18], [416, -0.11], [492, 0.1], [498, 0.05], [523, 0.05], [529, 0.18], [537, 0.15], [545, 0.11], [659, 0.16], [673, 0.15], [685, 0.12], [701, 0.04], [739, 0.02], [751, 0.08], [754, 0.08], [771, 0.05]]}, {"at": "q = (1/4, 1/4, 0)", "percent_of_zone": 25.0, "modes_as_cm-1_and_gruneisen_parameter": [[60, 0.7], [89, 0.0], [100, 0.8], [117, 0.8], [124, 1.7], [131, 0.9], [134, 0.2], [152, 0.2], [163, 0.5], [166, 0.1], [182, 0.49], [187, 0.55], [210, -0.18], [222, 1.48], [226, 1.15], [235, 0.81], [237, -0.19], [252, 0.25], [261, 0.73], [292, 1.05], [322, 0.12], [327, 0.62], [331, 0.74], [361, 1.33], [362, 0.41], [397, 0.35], [407, 0.41], [423, -0.18], [482, 0.09], [495, 0.03], [527, 0.17], [535, 0.1], [538, 0.17], [541, 0.04], [658, 0.16], [677, 0.17], [683, 0.14], [709, 0.02], [733, -0.09], [751, 0.15], [752, 0.07], [772, 0.05]]}, {"at": "q = (1/4, 1/4, 1)", "percent_of_zone": 25.0, "modes_as_cm-1_and_gruneisen_parameter": [[81, 4.3], [82, 4.1], [116, 0.5], [116, 0.5], [122, 0.5], [122, 0.5], [152, 0.5], [152, 0.5], [161, 0.7], [161, 0.6], [171, 0.43], [173, 0.56], [221, 0.26], [222, 0.26], [231, 1.37], [233, 1.38], [264, 0.43], [266, 0.39], [299, 1.1], [301, 1.14], [314, 0.42], [314, 0.35], [330, 0.55], [331, 0.49], [387, 0.77], [389, 0.8], [406, -0.02], [406, -0.02], [503, 0.09], [505, 0.09], [516, 0.09], [517, 0.08], [544, 0.16], [544, 0.15], [660, 0.17], [669, 0.11], [688, 0.1], [694, 0.07], [747, 0.13], [750, 0.06], [759, 0.09], [766, -0.01]]}]}, "structure": {"origin_choice": 2, "cell": {"a": 5.557, "c": 9.805}, "sites": [["Cu", "8c", 0, 0, 0], ["Ge", "4b", 0, 0.25, 0.375], ["O", "16h", 0, 0.0094, 0.73]], "relaxed_in": "r²SCAN", "starting_structure": "a calculated one from the Materials Project"}, "ground_state": {"method": "r²SCAN", "program": "dft", "energy_above_hull_meV_per_atom": 42, "magnetic_order": "antiferromagnetic"}, "notes_on_the_results": {"notes": ["As a check, a set that samples the zone more coarsely (one special wavevector, in a supercell of 56 atoms) gives a mean coefficient of 8.4 × 10⁻⁶/K and a mean Grüneisen parameter of 0.59, both at 300 K. Along an axis the two sets' coefficients differ by up to 1.4 × 10⁻⁶/K. Both sets were chosen by the learned potential PET-OMat, which gives 13.7 × 10⁻⁶/K for the mean coefficient at 300 K, on a structure that the potential relaxed and DFT didn't.", "By 1000 K its length along an axis has changed by over 1.7%, beyond which this first-order theory isn't trusted. At face value, and if the crystal stays solid, its mean coefficients in 10⁻⁶/K are 9.3 at 1000 K, 9.3 at 1300 K and an average of 9.1 from 300 to 1000 K, none of which is counted as a result.", "In the coarser set of wavevectors, the Grüneisen parameters of the groups of modes differ by up to 0.05, and their mean frequencies by up to 2%.", "Modes with a negative Grüneisen parameter cancel 1% of what the rest adds to the mean coefficient. In the coarser set that share is 1%.", "In DFT the crystal has no imaginary mode at the wavevectors that were calculated for these numbers, near the volume that zero-point motion gives it. It is stable throughout the zone in the learned potential PET-OMat, on a structure that the potential relaxed and DFT didn't.", "A separate calculation of its harmonic spectrum, by frozen waves, found no imaginary mode at its own wavevectors.", "The remaining notes are on the crystal's structure and ground state.", "Without a U, the gap in r²SCAN of a compound with moments on an open d shell can be several times too narrow."]}, "run_times": {"this_property": ["The learned potential PET-OMat, relaxation, and quasi-harmonic phonons in supercells (14-atom unit cell): 99 s on 4 vCPUs (AMD EPYC).", "r²SCAN single point, 370 runs (spin-polarised): from 7 s (28 atoms, 72 k-points) to 2.4 min (56 atoms, 45 k-points) on 16 vCPUs, summing to 6.8 h.", "Together these used 109 vCPU-hours."]}}